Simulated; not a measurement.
{"formula": "Mg2In", "space_group": "Pnma", "property": "optical response and colour of a metal", "method": {"name": "r²SCAN", "program": "dft", "known_error": "In our tests on 21 metals, its reflectance near 633 nm missed the measured one by 4 percentage points in the median, but by 19 to 28 in copper, TiN and AuAl₂, and in an earlier test by 38 in VN."}, "notes": ["The spectrum is that of independent particles, without local fields or spin–orbit coupling. The free electrons' damping isn't calculated, but taken as 0.1 eV. The transitions between bands are smeared by 0.1 eV, and their lifetimes, which would smooth peaks and dips, are left out.", "A reflectance is a flat surface's at normal incidence, and the colour is that of its mirror reflection in daylight. They and ε are means over polarisations. The film is free-standing and has that mean ε, and the sunlight is AM1.5G. The sphere is far smaller than the wavelength, and a value for a range is a mean over photon energy.", "The lowest plasmon is taken as the first energy at which ε₁ rises through zero with an ε₂ under 2, or under 5 if that zero is sharp. The strongest peak of energy loss can lie far higher. Over 8 eV ε₁ often grazes zero, so the plasmon can be many eV wide, and another zero could have counted. Its energy hasn't been tested against measurement."], "values": {"unscreened_plasma_energy_of_free_electrons_eV": 6.62, "least_unscreened_plasma_energy_over_polarisations_eV": 6.39, "polarisation_of_plasmon_and_onset": "none, as they are those of the mean ε", "lowest_plasmon_eV": 11.41, "interband_onset_eV": null, "reflectance_percent": {"450 nm": 85, "550 nm": 86, "633 nm": 86, "650 nm": 86}, "permittivity_at_633_nm": {"ε1": -35, "ε2": 18}, "interband_ε2": {"0.5 eV": 134, "0.75 eV": 86, "1 eV": 63, "1.25 eV": 64, "1.5 eV": 43, "2 eV": 17, "3 eV": 5.7, "5 eV": 1.0}, "plasmonic_quality_−ε1/ε2_at_633_nm": 1.9, "colour_CIELAB": {"L*": 94, "a*": 0, "b*": 1, "C*": 1}, "sunlight_absorbed_by_an_opaque_piece_percent": 15, "daylight_through_a_10_nm_film_percent": 17, "width_of_hyperbolic_range_eV": 0.0, "absorption_of_a_small_sphere_in_water_um2_per_um3": {"400 to 700 nm": 6.0, "700 to 1350 nm": 1.6}, "mean_interband_ε2_from_800_to_2500_nm": 74}, "structure": {"cell": {"a": 6.333, "b": 4.557, "c": 9.349}, "sites": [["Mg", "4c", 0.0918, 0.25, 0.2353], ["Mg", "4c", 0.1454, 0.25, 0.5742], ["In", "4c", 0.1578, 0.25, 0.9036]], "relaxed_in": "r²SCAN", "starting_structure": "a calculated one from the Alexandria database"}, "ground_state": {"method": "r²SCAN", "program": "dft", "energy_above_hull_meV_per_atom": 11, "magnetic_order": "none"}, "notes_on_the_results": {"notes": ["The free electrons' plasma energy is 6.62 eV (6.4 along a, 7.0 along b and 6.4 along c). With the transitions between bands, the lowest plasmon lies at 11.41 eV, where the mean ε₁ rises through zero and ε₂, with the free electrons' part, is 0.09.", "The mean ε₂ of the transitions between bands is already over 1 at 0.3 eV, the lowest energy that is looked at, so no onset is given. A clear window, in which it stays under 1 just above the plasmon, is looked for only where the plasmon lies under 5 eV.", "At 633 nm, depending on the polarisation, it reflects 86% along a, 85% along b and 87% along c, a contrast of 2 points.", "The absorption of a small sphere of it in water has no strong, clear peak between 0.5 and 5 eV, but rises to 144 μm² per μm³ by 5 eV. The sphere's plasmon needs ε₁ near −3.5 and a small ε₂.", "The remaining notes are on the crystal's structure and ground state.", "The crystal lies 11 meV per atom above another structure of this formula, one from the Materials Project in space group P-62m."]}, "run_times": {"this_property": ["r²SCAN single point with independent-particle optics (12 atoms, 210 k-points, 105-point k-mesh for the optics, 145 bands, k·p interpolation between the k-points): 3.3 min on 4 vCPUs (Intel Xeon)."]}}